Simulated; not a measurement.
{"formula": "GdRh3C", "space_group": "Pm-3m", "property": "altermagnetism and spin splitting", "method": {"name": "r²SCAN", "program": "dft", "known_error": "Its classing of a given order agreed with a second analysis for all 137 antiferromagnets in our tests, so it is as sure as the calculated order and structure."}, "notes": ["These values belong to the calculated collinear order, which may well not be the real one, and another order would have others.", "In the calculated order, spins are opposed in all of the Gd–Gd pairs at 4.17 Å and in none at 5.89 Å. The real crystal's pattern can be another.", "The remaining notes are on the crystal's structure and ground state.", "r²SCAN can choose the wrong magnetic order in a metal."], "caution": "The crystal's structure or ground state is in some doubt; see the notes after the results.", "structure": {"cell": {"a": 4.166}, "sites": [["Gd", "1a", 0, 0, 0], ["Rh", "3c", 0, 0.5, 0.5], ["C", "1b", 0.5, 0.5, 0.5]], "relaxed_in": "r²SCAN", "starting_structure": "a calculated one from the Materials Project"}, "values": {"is_altermagnet": false, "largest_spin_moment_within_a_sphere_μB": 7.02}, "ground_state": {"method": "r²SCAN", "program": "dft", "energy_above_hull_meV_per_atom": 7, "magnetic_order": "antiferromagnetic", "kind_of_order_is_decided_in_this_method": false}, "notes_on_the_results": {"notes": ["It isn't an altermagnet, since a translation takes one spin's atoms to the other's, which makes the two spins' bands the same at every k-point. None of the orders that were searched is one.", "The remaining notes are on the crystal's structure and ground state.", "The magnetic order is undecided, since the lowest states are too close to rank with confidence."]}}